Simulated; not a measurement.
{"formula": "MnSnSe4", "space_group": "P2/m", "property": "phonon spectrum", "method": {"name": "harmonic phonons by finite displacements in r²SCAN+rVV10", "program": "The DFT code for the forces and phonopy 4.13 for the interpolation, with our own scripts for the force constants and sums", "known_error": "In our tests on crystals that r²SCAN makes magnetic metals, the highest optical frequency at Γ, without any longitudinal shift, was typically 4% from the measured one and at worst 19% (12 crystals), but it gave a stable ferromagnet (hcp Co) a large imaginary mode in two programs."}, "notes": ["The force constants are from frozen waves at 8 distinct wavevectors, on a superlattice that is at least 7 Å across. The softest waves were calculated again with more k-points.", "The electrons are smeared by 0.15 eV, which weakens any anomaly that comes from the Fermi surface.", "The sums over the modes are given whether or not the crystal survives to each temperature, and leave out anharmonicity, thermal expansion, the electrons' part and the spins' part.", "The k-points can move a metal's low modes far: in our tests a denser mesh raised one by half in one metal, and made a large imaginary one real in another.", "An instability that the Fermi surface causes between the calculated wavevectors could be missed, as could a weak one to a uniform strain.", "The Debye temperature is that of a Debye spectrum with the same mean frequency, and can lie far from the usual one, which rests on the sound waves.", "The dispersion's lines are in the reciprocal axes of the conventional cell, and run from Γ up to the wave that doubles the primitive cell. A point with * is interpolated, which is least sure for the lowest branches, and can make a real mode imaginary. On a superlattice under 10 Å across, a low mode with * can be off by half or more, as one was in our test of HfVGe.", "Wavevectors q are in the reciprocal axes of the conventional cell.", "The values leave out spin–orbit coupling.", "The remaining notes are on the crystal's structure and ground state.", "Without a U, r²SCAN+rVV10 can turn an insulating sulfide or selenide with moments into a metal, as r²SCAN did GaV₄S₈ in our tests, though most such metals had no gap in HSE06 either.", "r²SCAN+rVV10 can give a metal moments that are too large, or that the real one lacks, and can choose the wrong order."], "caution": "Some of these results are doubtful; see the notes after them.", "structure": {"cell": {"a": 6.43, "b": 3.71, "c": 6.403, "beta": 108.77}, "sites": [["Mn", "1a", 0, 0, 0], ["Sn", "1e", 0.5, 0.5, 0], ["Se", "2m", 0.2333, 0, 0.7506], ["Se", "2n", 0.2207, 0.5, 0.2366]], "relaxed_in": "r²SCAN+rVV10", "starting_structure": "a calculated one from the Alexandria database"}, "values": {"has_imaginary_modes": false, "highest_frequency_cm-1": 278, "optical_frequencies_at_gamma_cm-1": [76, 80, 121, 126, 132, 132, 145, 166, 171, 184, 189, 200, 209, 259, 278], "frequencies_at_zone_boundary_cm-1": {"q = (0, 0, 1/2)": [18, 22, 43, 78, 83, 115, 128, 132, 133, 148, 165, 169, 185, 185, 202, 209, 257, 278], "q = (1/2, 0, 1/2)": [40, 54, 58, 66, 94, 101, 124, 133, 151, 158, 163, 169, 183, 192, 205, 228, 250, 262], "q = (1/2, 0, 0)": [42, 45, 56, 62, 98, 103, 128, 133, 153, 158, 161, 169, 181, 190, 205, 228, 253, 264], "q = (0, 1/2, 1/2)": [53, 82, 99, 113, 114, 125, 134, 142, 148, 153, 155, 174, 175, 206, 216, 221, 238, 244], "q = (1/2, 1/2, 1/2)": [56, 71, 89, 93, 118, 126, 128, 134, 140, 151, 161, 171, 184, 196, 202, 222, 259, 263], "q = (0, 1/2, 0)": [57, 90, 96, 118, 119, 121, 134, 144, 147, 150, 153, 173, 177, 204, 216, 219, 235, 242], "q = (1/2, 1/2, 0)": [63, 69, 90, 97, 115, 126, 127, 129, 143, 156, 162, 173, 181, 195, 201, 221, 257, 260]}, "dispersion_cm-1": {"(ζ, 0, 0)": {"ζ = 0": [0, 0, 0, 76, 80, 121, 126, 132, 132, 145, 166, 171, 184, 189, 200, 209, 259, 278], "ζ = 1/8*": [6, 17, 31, 74, 79, 120, 127, 132, 135, 148, 165, 171, 185, 187, 205, 209, 259, 276], "ζ = 1/4*": [16, 32, 59, 67, 75, 117, 127, 132, 142, 154, 164, 170, 184, 187, 207, 214, 259, 271], "ζ = 3/8*": [29, 47, 56, 69, 83, 111, 128, 133, 149, 157, 162, 169, 182, 189, 206, 224, 255, 265], "ζ = 1/2": [42, 45, 56, 62, 98, 103, 128, 133, 153, 158, 161, 169, 181, 190, 205, 228, 253, 264]}, "(0, ζ, 0)": {"ζ = 0": [0, 0, 0, 76, 80, 121, 126, 132, 132, 145, 166, 171, 184, 189, 200, 209, 259, 278], "ζ = 1/8*": [14, 29, 48, 75, 92, 119, 133, 133, 136, 145, 161, 172, 183, 193, 199, 216, 255, 272], "ζ = 1/4*": [31, 57, 78, 87, 115, 117, 133, 140, 146, 147, 154, 170, 179, 198, 203, 228, 243, 257], "ζ = 3/8*": [48, 82, 88, 111, 117, 123, 138, 139, 149, 150, 154, 171, 176, 201, 212, 228, 238, 242], "ζ = 1/2": [57, 90, 96, 118, 119, 121, 134, 144, 147, 150, 153, 173, 177, 204, 216, 219, 235, 242]}, "(0, 0, ζ)": {"ζ = 0": [0, 0, 0, 76, 80, 121, 126, 132, 132, 145, 166, 171, 184, 189, 200, 209, 259, 278], "ζ = 1/8*": [7, 9, 16, 77, 79, 120, 127, 132, 132, 145, 166, 171, 185, 188, 201, 209, 259, 278], "ζ = 1/4*": [13, 16, 30, 79, 79, 118, 128, 132, 132, 146, 165, 170, 185, 187, 201, 209, 258, 278], "ζ = 3/8*": [17, 21, 40, 78, 82, 116, 128, 132, 132, 147, 165, 169, 185, 186, 202, 209, 257, 278], "ζ = 1/2": [18, 22, 43, 78, 83, 115, 128, 132, 133, 148, 165, 169, 185, 185, 202, 209, 257, 278]}}, "density_of_states": {"bin_width_cm-1": 20, "percent_of_modes": [0, 3, 5, 7, 7, 9, 13, 15, 9, 9, 7, 5, 8, 2]}, "mean_frequency_cm-1": 150, "mean_frequency_by_element_cm-1": {"Mn": 207, "Sn": 130, "Se": 140}, "debye_temperature_of_the_mean_frequency_K": 287, "widest_gap_cm-1": 0, "zero_point_energy_meV_per_atom": 27.8, "vibrational_free_energy_meV_per_atom": {"50 K": 27, "100 K": 22, "200 K": 1, "298 K": -32, "600 K": -175, "1000 K": -426}, "vibrational_entropy_J_per_K_mol_atoms": {"50 K": 4.5, "100 K": 13.3, "200 K": 27.2, "298 K": 36.5, "600 K": 53.5, "1000 K": 66.1}, "isochoric_heat_capacity_J_per_K_mol_atoms": {"50 K": 8.3, "100 K": 17.0, "200 K": 22.4, "298 K": 23.7, "600 K": 24.6, "1000 K": 24.8}, "isochoric_specific_heat_at_298_K_J_per_g_K": 0.291, "mean_on_site_force_constant_N_per_m": {"Mn": 153, "Sn": 149, "Se": 103}, "rms_displacement_along_one_axis_at_298_K_Å": {"Mn": 0.104, "Sn": 0.115, "Se": 0.112}, "rms_displacement_along_one_axis_at_0_K_Å": {"Mn": 0.044, "Sn": 0.04, "Se": 0.044}, "rms_displacement_by_axis_at_298_K_Å": {"Mn": {"a": 0.085, "b": 0.089, "c": 0.127}, "Sn": {"a": 0.09, "b": 0.087, "c": 0.15}, "Se": {"a": 0.101, "b": 0.101, "c": 0.127}}}, "ground_state": {"method": "r²SCAN+rVV10", "program": "dft", "energy_above_hull_meV_per_atom": 44, "magnetic_order": "antiferromagnetic"}, "notes_on_the_results": {"notes": ["The zone's boundary is listed only where a wave doubles the cell. The softest mode there has 65% of its kinetic energy on Se, 24% on Sn and 12% on Mn, and moves the atoms mostly along a.", "The spectrum has no gap wider than 6 cm⁻¹.", "The displacements are rough, since they rest on long waves that slide layers, chains or molecules past one another.", "It's calculated as a metal, without LO–TO splitting, so if the real crystal has a gap, the top of each band of modes may be too low.", "The forces are those of its calculated antiferromagnetic order at 0 K."]}, "run_times": {"this_property": ["r²SCAN+rVV10 single point, 68 runs (spin-polarised): from 20 s (12 atoms, 320 k-points) to 4.5 min (24 atoms, 160 k-points) on 16 vCPUs, summing to 1.8 h.", "phonopy, phonon spectrum and thermal properties from given force constants (6 atoms): 1 s on 4 vCPUs (AMD EPYC).", "phonopy, phonon density of states from given force constants (6 atoms): 1 s on 4 vCPUs (AMD EPYC).", "phonopy, phonon dispersion from given force constants (6 atoms): 2 s on 4 vCPUs (AMD EPYC).", "Together these used 29 vCPU-hours."]}}